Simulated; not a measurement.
{"formula": "La5Sn2", "space_group": "C2/c", "property": "electric field gradients and quadrupole couplings", "method": {"name": "r²SCAN", "program": "dft", "known_error": "In our tests on 74 crystals, 83 quadrupole couplings of various elements lay typically 10% from the measured ones, and within 25% four times in five, though small ones can be far off."}, "notes": ["The gradients are for atoms at rest. Vzz is the tensor's principal value of largest size. A coupling is the size of eQVzz/h, for the isotope's tabulated quadrupole moment Q (Stone, IAEA, INDC(NDS)-0833, 2021). A site's number counts its element's sites in the structure's order.", "Spin–orbit coupling is left out, which can move the gradients at and beside Sn. In our tests it moved some heavy elements' by next to nothing, and Bi's in Bi₂Se₃ by over half."], "caution": "Some of these results are doubtful; see the notes after them.", "values": {"sites": {"La1": {"Vzz_1e21_V_per_m2": -9.67, "asymmetry": 0.68, "Vzz_axis": "towards a neighbouring Sn", "isotope": "139La", "quadrupole_coupling_size_MHz": 48.2, "highest_NQR_line_MHz": 9.81}, "La2": {"Vzz_1e21_V_per_m2": 10.1, "asymmetry": 0.85, "Vzz_axis": "towards a neighbouring La", "isotope": "139La", "quadrupole_coupling_size_MHz": 50.5, "highest_NQR_line_MHz": 9.98}, "La3": {"Vzz_1e21_V_per_m2": 17.6, "asymmetry": 0.28, "Vzz_axis": "at 36° to its shortest bond (to La)", "isotope": "139La", "quadrupole_coupling_size_MHz": 87.6, "highest_NQR_line_MHz": 18.6}, "Sn": {"Vzz_1e21_V_per_m2": 5.53, "asymmetry": 0.98}}}, "structure": {"cell": {"a": 16.727, "b": 6.11, "c": 9.279, "beta": 95.59}, "sites": [["La", "4e", 0, 0.2327, 0.25], ["La", "8f", 0.1094, 0.3023, 0.9399], ["La", "8f", 0.2227, 0.0829, 0.3249], ["Sn", "8f", 0.0937, 0.2025, 0.5906]], "relaxed_in": "r²SCAN", "starting_structure": "a calculated one from the Alexandria database"}, "ground_state": {"method": "r²SCAN", "program": "dft", "energy_above_hull_meV_per_atom": 51, "magnetic_order": "none"}, "notes_on_the_results": {"notes": ["At Sn, a coarser mesh of k-points may change the gradient by up to a quarter, or by 0.04 × 10²¹ V/m² where it is small.", "Where the asymmetry is near 1, Vzz's sign and axis say little."]}, "run_times": {"this_property": ["r²SCAN single point with electric field gradients, 2 runs (14 atoms): 21 s (225 k-points) and 31 s (480 k-points) on 16 vCPUs (AMD EPYC)."]}}